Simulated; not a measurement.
{"formula": "Bi2(SeO3)3", "space_group": "P2_1/c", "property": "Seebeck coefficient against doping and temperature", "of": {"carriers": "holes"}, "method": {"name": "Boltzmann equation at a constant relaxation time, on r²SCAN's bands with spin–orbit coupling", "program": "The DFT code and BoltzTraP2 26.3.1", "known_error": "In our only tests with gaps over 1 eV in r²SCAN, on three oxides and TiCoSb, whose gaps reach 2.2 eV, it fell short of all 14 measured coefficients, typically by a third. Our checks add no k-points between the lines that a note describes, so a value can occasionally be off by several times what they show, above all where many bands cross near an edge, as in a supercell."}, "notes": ["Each mass is that of one parabolic band with as many holes and the same conductivity or Seebeck coefficient.", "The values without an axis are for grains of all orientations side by side. In so low a symmetry the axes are the conductivity's principal ones, which are found anew at each doping and temperature.", "While one sign of carrier conducts, the coefficient depends on how the relaxation time changes with energy, and not on its length. The second set of values has scattering in proportion to the density of states, which in doped crystals missed measurements by more, nearly always falling short, and sometimes had the wrong sign.", "Doping only moves the Fermi level in the static crystal's bands, which is crude at 10²¹ per cm³. Phonon drag and polarons are left out, and whether the crystal can be so doped or so heated isn't calculated.", "The remaining notes are on the crystal's structure and ground state.", "With spin–orbit coupling a gap in r²SCAN is usually too narrow, so it needn't be nearer the real one than the gap without."], "caution": "Some of these results are doubtful; see the notes after them.", "values": {"net_doping_per_cm3": [1e+18, 1e+19, 1e+20, 1e+21], "seebeck_coefficient_microvolt_per_K": {"300 K": [720, 522, 323, 123], "600 K": [774, 575, 377, 179], "900 K": [813, 614, 416, 220]}, "seebeck_coefficient_with_scattering_by_density_of_states_microvolt_per_K": {"300 K": [696, 498, 299, 102], "600 K": [764, 566, 368, 175], "900 K": [812, 614, 416, 222]}, "seebeck_coefficient_by_axis_microvolt_per_K": {"best conducting": {"300 K": [737, 538, 340, 143], "600 K": [783, 585, 386, 185], "900 K": [813, 615, 416, 218]}, "second": {"300 K": [689, 490, 291, 84], "600 K": [748, 549, 351, 156], "900 K": [802, 604, 406, 215]}, "third": {"300 K": [null, null, null, null], "600 K": [null, null, null, null], "900 K": [null, null, null, null]}}, "conductivity_over_relaxation_time_1e18_per_ohm_m_s": {"300 K": [0.0022, 0.022, 0.21, 1.8], "600 K": [0.0014, 0.014, 0.14, 1.2], "900 K": [0.0011, 0.011, 0.11, 1.0]}, "conductivity_over_relaxation_time_by_axis_1e18_per_ohm_m_s": {"best conducting": {"300 K": [0.003, 0.03, 0.29, 2.8], "600 K": [0.0022, 0.022, 0.22, 2.0], "900 K": [0.0017, 0.017, 0.17, 1.6]}, "second": {"300 K": [0.0023, 0.023, 0.22, 1.6], "600 K": [0.0012, 0.012, 0.11, 0.93], "900 K": [0.00084, 0.0084, 0.083, 0.73]}, "third": {"300 K": [null, null, null, null], "600 K": [null, null, null, null], "900 K": [null, null, null, null]}}, "fermi_level_below_the_valence_band_top_eV": {"300 K": [-0.17, -0.11, -0.05, 0.03], "600 K": [-0.38, -0.26, -0.14, -0.01], "900 K": [-0.61, -0.43, -0.25, -0.06]}, "conductivity_mass_in_electron_masses": {"300 K": [13, 13, 13, 15], "600 K": [20, 20, 20, 23], "900 K": [26, 26, 26, 28]}, "seebeck_mass_in_electron_masses": {"300 K": [5.8, 5.8, 5.7, 4.7], "600 K": [4.4, 4.4, 4.3, 4.0], "900 K": [4.0, 4.0, 3.9, 3.8]}, "highest_power_factor_over_relaxation_time_1e10_W_per_m_K2_s": {"300 K": 3.4, "600 K": 4.0, "900 K": 4.9}, "doping_at_that_power_factor_per_cm3": {"300 K": 5e+20, "600 K": 9e+20, "900 K": 1e+21}, "seebeck_coefficient_at_that_power_factor_microvolt_per_K": {"300 K": 187, "600 K": 192, "900 K": 220}, "gap_of_these_bands_eV": 3.25}, "structure": {"cell": {"a": 13.543, "b": 4.735, "c": 15.402, "beta": 117.67}, "sites": [["Bi", "4e", 0.1534, 0.1377, 0.3439], ["Bi", "4e", 0.3313, 0.1332, 0.6887], ["Se", "4e", 0.0682, 0.7165, 0.1234], ["Se", "4e", 0.3293, 0.6224, 0.5185], ["Se", "4e", 0.4286, 0.5934, 0.8673], ["O", "4e", 0.0452, 0.6505, 0.7181], ["O", "4e", 0.057, 0.0506, 0.4326], ["O", "4e", 0.1567, 0.0551, 0.6827], ["O", "4e", 0.2131, 0.7039, 0.4109], ["O", "4e", 0.288, 0.6789, 0.6061], ["O", "4e", 0.2976, 0.0359, 0.293], ["O", "4e", 0.3179, 0.2377, 0.0102], ["O", "4e", 0.4127, 0.5573, 0.3395], ["O", "4e", 0.4892, 0.0337, 0.3003]], "relaxed_in": "r²SCAN", "starting_structure": "a measured one from the Crystallography Open Database"}, "ground_state": {"method": "r²SCAN", "program": "dft", "energy_above_hull_meV_per_atom": 0, "magnetic_order": "none"}, "notes_on_the_results": {"notes": ["The holes are so heavy that they may hop rather than move in bands, which the calculation assumes.", "The bands have a gap of 3.25 eV, against a gap of 3.98 eV without spin–orbit coupling.", "The sums count the calculated bands' states within 1.2 eV of the band edges, with BoltzTraP2's limit on the Fermi function's argument (fd._FD_XMAX) set to 60. For the second set, our script finds the mean squared velocity at each energy in bins of 0.005 meV, on up to eight randomly shifted k-meshes.", "BoltzTraP2 interpolated the bands from 382 k-points that symmetry leaves distinct, and misses further points near the edges by about 1 meV. The crystal's lattice planes lie up to 13.6 Å apart, so each k-point near a band edge was put on a line of 16 across the zone, at right angles to those planes. As a check, the sums were repeated with lines of half as many, and with a Fourier series that is smoother from one line to the next, each time with other random shifts. That changes the given tables of Seebeck coefficients and conductivities by 5% or less, with a coefficient's size taken as at least 86 μV/K and at most 500. Any that it changes by over 5%, or doesn't give, is null, as is an axis's coefficient wherever its conductivity is. So is any mass or power factor that rests on one, or itself changes by over 10%, or whose best doping isn't settled.", "The highest power factor is sought among the dopings of 10¹⁷ to 10²¹ per cm³ that give the coefficient the carriers' own sign, and leave the Fermi level within 0.5 eV of the gap. At 900 K it is still rising at one of those limits.", "The remaining notes are on the crystal's structure and ground state.", "The ground state's band edges weren't searched for again with spin–orbit coupling, so its gap with that may be too wide.", "Without spin–orbit coupling, a wide gap in r²SCAN of an oxide of Bi is typically within about 10% of the measured edge of absorption."]}, "run_times": {"this_property": ["r²SCAN+SOC single point with band energies, 3 runs (56 atoms, 15 k-points): from 85 s (bands at 18 k-points) to 5.2 min (bands at 48 k-points) on 16 vCPUs, summing to 8.7 min.", "r²SCAN+SOC single point with band energies, 4 runs (56 atoms, 15 k-points): from 4.9 min to 11 min (both of those: bands at 79 k-points) on 16 vCPUs (Intel Xeon), summing to 30 min.", "BoltzTraP2, band interpolation and Boltzmann transport, 3 runs (56 atoms, 38 bands): from 15 s (198 irreducible k-points) to 23 s (382 irreducible k-points) on 4 vCPUs (AMD EPYC), summing to 60 s.", "Together these used 10 vCPU-hours."]}}